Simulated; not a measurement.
{"formula": "VRh4Zn3", "space_group": "Pmmm", "property": "magnetocrystalline anisotropy and orbital moments", "method": {"name": "r²SCAN with spin–orbit coupling, in the projected form, by second variation, summed by tetrahedra", "program": "dft", "known_error": "On 20 ferromagnetic metals in our tests, given their measured structures and orders, it had the measured easy direction for 16 and the anisotropy constant within a factor of two for 10, but another order can reverse its sign. r²SCAN has no unique form for spins that can tilt. On 60 random magnets with small cells, in the DFT code but with smearing, older PAW data and coarser k-meshes, the spin–orbit part in its multicollinear form, which we trust less, differed from the projected form's by a median of 21%, and had the other sign for 6. In the projected form, second variation came within 10% of self-consistent runs for 56 of the 58 of those that had both."}, "notes": ["The anisotropy is for 0 K, and includes the dipolar energy. We haven't tested the orbital moments against measurements.", "An element's sites are numbered as they come in the structure."], "caution": "Some of these results are doubtful; see the notes after them.", "values": {"anisotropy_constant_MJ_per_m3": 0.0001, "anisotropy_energy_meV_per_magnetic_atom": 0.0001, "hard_axis": "b", "direction_is_clear_of_the_k_point_error": false, "orbital_moments_μB": {"spins along a": {"V": 0.005, "Rh1": 0.007, "Rh3": 0.003}, "spins along c": {"V": 0.002, "Rh1": 0.005, "Rh3": 0.008}}}, "structure": {"cell": {"a": 3.07, "b": 4.206, "c": 8.289}, "sites": [["V", "1a", 0, 0, 0], ["Rh", "1f", 0.5, 0.5, 0], ["Rh", "1h", 0.5, 0.5, 0.5], ["Rh", "2s", 0.5, 0, 0.2369], ["Zn", "1c", 0, 0, 0.5], ["Zn", "2r", 0, 0.5, 0.2527]], "relaxed_in": "r²SCAN", "starting_structure": "a calculated one from the Alexandria database"}, "ground_state": {"method": "r²SCAN", "program": "dft", "energy_above_hull_meV_per_atom": 24, "magnetic_order": "ferromagnetic", "kind_of_order_is_decided_in_this_method": false}, "notes_on_the_results": {"notes": ["Spin–orbit coupling is added to the collinear state by second variation. In r²SCAN the spin moments within atomic spheres are V 0.48, Rh1 −0.03, Rh3 −0.03 μB.", "The easiest direction comes out as a. Spins along c cost 0.0001 meV per magnetic atom more, and along b, the hardest, 0.2450. The barrier between the first two is K = 0.0001 MJ/m³, to within about 0.0339 from the k-points and how they are summed. K is too near its error, so which direction is easier isn't settled.", "In meV per magnetic atom, the energy along c less that along a is made of −0.0105 from spin–orbit coupling in second variation with smearing, +0.0089 from removing the smearing and +0.0017 from the dipolar fields between the atoms (without a sample's shape). Half the change in each element's spin–orbit energy is V +0.0181, Rh −0.0237, Zn −0.0021. That splits what two elements cause together equally between them, and would add up to the first part if second order were exact. The shares leave out what removing the smearing adds, so they are at best a rough guide to which element causes the anisotropy.", "Orbital moments are means over a site's atoms, projected on orthogonalised (Löwdin) atomic orbitals, in second variation, and positive where parallel to the atom's spin.", "The elements' parts nearly cancel, so second variation may be far off a self-consistent result.", "The dipolar part is summed over the spin density of the run without spin–orbit coupling. It leaves out each atom's field on itself, taking an atom to be all the points that lie nearest to it.", "In its projected form, r²SCAN sees the spin density only along the direction that is being tested, so a tilt of the spins away from that direction has no exchange field.", "The finest k-mesh has 3,920 points. The directions' energies are summed on it by tetrahedra, which have no smearing but converge more slowly with the k-mesh. The density, the spin and orbital moments and the elements' shares have a Gaussian smearing of 0.1 eV. The PAW data and the cutoff, of 495 eV, are the defaults of the DFT code.", "The remaining notes are on the crystal's structure and ground state.", "Another structure of this formula, one built by analogy with a form of ScRh₄Zn₃, in space group R-3m, lies 22 meV per atom below the crystal.", "The magnetic order is undecided, since the lowest states are too close to rank with confidence. DFT often gives a metal weak moments that the real one lacks, so this one's may not be real."]}, "run_times": {"this_property": ["r²SCAN single point (8 atoms, 490 k-points, spin-polarised): 23 s on 4 vCPUs (Intel Xeon).", "NumPy and SciPy, dipolar sum over the spin density: 3 s on 4 vCPUs (Intel Xeon).", "r²SCAN single point with force-theorem magnetic anisotropy, continued from the converged state (8 atoms, 490 k-points, 3,920-point k-mesh for the non-self-consistent bands, spin-polarised): 3.6 min on 4 vCPUs (Intel Xeon).", "Together these used 16 vCPU-minutes."]}}